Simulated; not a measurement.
{"formula": "Co3Pt5", "space_group": "Cmmm", "property": "surface energy and work function", "of": {"face": "(0 1 0)", "terminations": ["Co2Pt2, with CoPt3 at 1.93 Å beneath it as cut", "CoPt3, with Co2Pt2 at 1.93 Å beneath it as cut"]}, "method": {"name": "r²SCAN on a slab", "program": "dft", "known_error": "In our r²SCAN tests on four faces of Fe and Ni, work functions were 0.25 to 1.0 eV too low, and Fe's mean surface energy matched measurement; other magnets' are untested."}, "notes": ["The slab was started in the crystal's magnetic order, and no other was tried at the face.", "The surface stress is rough: in our test on one face of a metal, it went from 0.8 to 1.9 N/m with the mesh and the thickness.", "The moments are sizes, for each element's outermost atoms, however deep those lie. Each is within a sphere whose radius is about 0.4 of its atom's shortest bond, so a change in that bond at the face changes the value by that alone.", "The cut breaks 27.5 Co–Pt (2.64 to 2.78 Å), 20.6 Pt–Pt (2.71 Å) and 6.9 Co–Co (2.71 Å) bonds per nm², for the two new faces together.", "The slab's two sides differ, so its energy and stress are their means, and any pair of numbers is in the order of the terminations.", "The slab is bare and stoichiometric. A learned potential (PET-OMat) chose its cut and starting positions, from which r²SCAN relaxed it, with its middle held. A reconstruction may have been missed, and no other thickness was tried.", "The values leave out spin–orbit coupling.", "The remaining notes are on the crystal's structure and ground state.", "r²SCAN puts the magnetic metals Cr, Fe and Co too low in energy beside many of their compounds, so one that has been made can seem unstable, most of all where that element is among its competing phases.", "r²SCAN can give a metal moments that are too large, or that the real one lacks, and can choose the wrong order."], "caution": "The crystal's structure or ground state is in some doubt; see the notes after the results.", "values": {"mean_surface_energy_J_per_m2": 2.14, "work_function_eV": [5.06, 5.2], "mean_tensile_surface_stress_averaged_over_directions_N_per_m": 2.7, "outer_atoms_move_out_from_slab_middle_A": [{"Co": -0.08, "Pt": -0.02}, {"Co": -0.09, "Pt": -0.03}], "moment_within_spheres_of_topmost_atoms_μB": [{"Co": 2.26, "Pt": 0.35}, {"Co": 2.26, "Pt": 0.32}], "their_moment_within_spheres_in_the_crystal_μB": [{"Co": 2.24, "Pt": 0.36}, {"Co": 2.24, "Pt": 0.39}]}, "structure": {"cell": {"a": 7.619, "b": 7.713, "c": 3.814}, "sites": [["Co", "2a", 0, 0, 0], ["Co", "4j", 0, 0.25, 0.5], ["Pt", "2b", 0.5, 0, 0], ["Pt", "4e", 0.25, 0.25, 0], ["Pt", "4h", 0.2369, 0, 0.5]], "relaxed_in": "r²SCAN", "starting_structure": "a calculated one, made by putting other elements into a structure from the Materials Project or the Crystallography Open Database and relaxing it with the learned potential PET-OMat", "slab": {"atoms": 24, "thickness_A": 11.6, "surface_cell": {"a": 3.81, "b": 7.62, "gamma": 90.0}}}, "ground_state": {"method": "r²SCAN", "program": "dft", "energy_above_hull_meV_per_atom": 16, "magnetic_order": "ferromagnetic"}, "notes_on_the_results": {"notes": ["The remaining notes are on the crystal's structure and ground state.", "Another structure of this formula, one from Alexandria in space group P4/mmm, lies 16 meV per atom below the crystal.", "Spin–orbit coupling takes the ground state's density of states at the Fermi level from 0.62 to 0.81 per eV per atom. So large a change may come from a sharp peak, and is then unreliable."]}, "run_times": {"this_property": ["The learned potential PET-OMat, first guess at the structure, which DFT may not use (8 atoms): 7 s on 4 vCPUs (Intel Xeon).", "The learned potential PET-OMat, screening and relaxations of candidate slabs, 3 runs (at most 96 atoms): from 36 s (1 face) to 3.4 min (12 faces) on 16 vCPUs (AMD EPYC), summing to 4.7 min.", "r²SCAN relaxation in a fixed cell, 4 runs (spin-polarised, cell with vacuum): from 81 s (24 atoms, 50 k-points, 5 steps) to 3.9 min (32 atoms, 35 k-points, 7 steps) on 16 vCPUs, summing to 9.6 min.", "r²SCAN single point, 7 runs (spin-polarised): from 47 s (8 atoms, 1,800 k-points) to 4.3 min (40 atoms, 60 k-points, cell with vacuum) on 16 vCPUs (AMD EPYC), summing to 15 min.", "r²SCAN single point (8 atoms, 1,800 k-points, spin-polarised): 4.1 min on 4 vCPUs (AMD EPYC).", "Together these used 8.1 vCPU-hours.", "These runs were for 4 cuts of its faces together."]}}